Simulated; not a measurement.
{"property": "binding energies and charge levels of a defect pair", "host": "zinc-blende GaAs", "formula": "GaAs", "space_group": "F-43m", "defect": "Ga on a site of As next to Sn on a site of Ga", "symbol": "Ga_As–Sn_Ga", "method": "The defects' values and the gaps are calculated by DFT, and not measured. The main ones are the hybrid HSE06's, with r²SCAN's beside them where those were obtained. The program is the DFT code, a plane-wave PAW code, at 420 eV, with one mean-value k-point in each supercell. In every functional the cell is held at r²SCAN's lattice, and the host's sites and the distances between them are r²SCAN's. At each charge r²SCAN relaxed many starts in the small cell (sites, bonds made or broken, spins and random moves), and the best of those in the main cell. HSE06 then relaxed the best few at the charges that might be stable, with further starts where a carrier might settle on one atom. In the main cell the lowest states' energies add r²SCAN's change from that k-point to a 2×2×2 mesh. Charged cells have Kumagai and Oba's correction (Phys. Rev. B 89, 195205), by our own code, with the static permittivity. Band edges are the perfect crystal's in the same functional, a hybrid's from a coarse mesh plus r²SCAN's change to a fine one, and they aren't shifted to the measured gap. As a check of the size, r²SCAN's lowest structures were relaxed again in the large cell. There is no spin–orbit coupling, dispersion term or vibrational energy. Each run's spin is collinear and fixed. Open shells with no net spin were tried only on dangling bonds in a covalent crystal, or where some moments had turned over by themselves. Holes on separate anions were mostly tried only with parallel spins, so their net spin is undecided.", "known_error": "Against 60 measured levels of pairs, most of them in Si and none a deep one in an oxide, this method's HSE06 missed by 0.09 eV on average and by at most 0.42, so close levels or spins may be in the wrong order, and 14 of the 60 came out metastable or at or beyond a band's edge. Against 18 measured binding energies HSE06 missed by 0.21 eV on average and by at most 0.74, nearly always binding too strongly. Other functionals' values weren't checked against measurements. Levels in wide-gap oxides and nitrides are probably less sure, since they move with the share of exact exchange. The large cell moved about 95% of r²SCAN's levels and bindings by 0.09 eV or less, though it tends to move a layered host's further. Searching 61 defects again, with three times the random moves, found a lower state in HSE06 for 5 of them, by 0.2 to 0.5 eV, and at 7 of 183 stable charges.", "definitions": "The two parts are nearest neighbours of their kinds of site, and an interstitial lies beside its partner or on an atom beside it. A binding energy is the separate parts' energy less the pair's, so it's positive where they attract. At a fixed charge the parts share it in the cheapest way that their counted states allow, which may leave a hole (h⁺) or an electron (e⁻) to the crystal. At a given Fermi level each has its own stable charge, and electrons come and go at that level. A neutral defect is the lowest of its neutral state and its charged ones with their carriers given to the crystal, at the band's edge or self-trapped. Each charge has the lowest sites, shape and spin that were found for it, so a level may join states on unlike sites. Levels are thermodynamic. Stable charges, structures and unlabelled values are HSE06's. A level at or just beyond an edge is of a localised state, and may lie inside the real gap, above all where HSE06's is too narrow. Another functional's values are for the same charges, from its own valence band, and may lie outside its own gap. They're left out where no such state was obtained in it, or its lowest isn't counted. A state isn't counted if a carrier has over 30% of its weight spread on the far half of the atoms, so shallow, hydrogen-like levels are missing, and such a donor or acceptor shows as charged across the gap. Nor is one in which the host breaks down at an extreme charge, by joining its anions with more holes than the parts bring or by further atoms leaving their sites, though most that have a milder charge's shape do count, as do most pairs with v_O at +2. Such states weren't searched in full. A state's energy is its cell's less the perfect cell's, with its electrons exchanged at the valence band's top and no reservoir for its atoms. Its nearest atoms are in Å from its middle. An atom's moment is the spin in its share of the cell, which can be a neighbour's dangling bond's. A small v is a vacancy.", "notes_with_values_in_HSE06_unless_they_name_another_method": ["Some of these results are doubtful; see the notes after them."], "band_gap_eV": {"HSE06": 1.35, "r2SCAN": 0.96}, "binding_energies": {"at_fixed_charge": [{"reaction": "Ga_As(0) + Sn_Ga(+1) → Ga_As–Sn_Ga(+1)", "binding_eV": {"HSE06": 0.49, "r2SCAN": 0.51, "r2SCAN_in_the_large_cell": 0.51}}, {"reaction": "Ga_As(-1) + Sn_Ga(+1) → Ga_As–Sn_Ga(0)", "binding_eV": {"HSE06": 0.79, "r2SCAN": 0.77, "r2SCAN_in_the_large_cell": 0.77}}, {"reaction": "Ga_As(-2) + Sn_Ga(+1) → Ga_As–Sn_Ga(-1)", "binding_eV": {"HSE06": 1.11, "r2SCAN": 1.07, "r2SCAN_in_the_large_cell": 1.06}}], "by_fermi_level_in_HSE06": [{"fermi_level": "the valence band's top", "reaction": "Ga_As(+1) + Sn_Ga(+1) + e⁻ → Ga_As–Sn_Ga(+1)", "binding_eV": {"HSE06": 0.3}}, {"fermi_level": "mid-gap", "reaction": "Ga_As(-1) + Sn_Ga(+1) + e⁻ → Ga_As–Sn_Ga(-1)", "binding_eV": {"HSE06": 1.07}}, {"fermi_level": "the conduction band's bottom", "reaction": "Ga_As(-2) + Sn_Ga(+1) → Ga_As–Sn_Ga(-1)", "binding_eV": {"HSE06": 1.11}}], "between_neutral_defects_in_HSE06": {"binding_eV": {"HSE06": 1.71}, "with_their_carriers_in_the_crystal": ["Sn_Ga(+1)"]}, "further_apart_in_r2SCAN": {"charge": -1, "about": "Some pairings beyond nearest neighbours, on the nearest pair's kinds of site, each relaxed once at its spin, with no search. A negative energy means that it's bound more strongly.", "pairings": [{"sites_apart_Å": 4.7, "energy_above_the_nearest_pair_eV": {"r2SCAN": 0.59}}]}}, "stable_charges_in_HSE06": [1, 0, -1], "charge_transition_levels": [{"transition": "(+1/0)", "above_valence_band_eV": {"HSE06": 0.13, "r2SCAN": 0.0, "r2SCAN_in_the_large_cell": -0.03}, "below_conduction_band_in_HSE06_eV": 1.21}, {"transition": "(0/-1)", "above_valence_band_eV": {"HSE06": 0.39, "r2SCAN": 0.23, "r2SCAN_in_the_large_cell": 0.25}, "below_conduction_band_in_HSE06_eV": 0.96}], "parts_alone": {"Ga_As": {"stable_charges_in_HSE06": [1, 0, -1, -2], "charge_transition_levels": [{"transition": "(+1/0)", "above_valence_band_eV": {"HSE06": 0.2, "r2SCAN": 0.0, "r2SCAN_in_the_large_cell": 0.04}, "below_conduction_band_in_HSE06_eV": 1.15}, {"transition": "(0/-1)", "above_valence_band_eV": {"HSE06": 0.44, "r2SCAN": 0.26, "r2SCAN_in_the_large_cell": 0.23}, "below_conduction_band_in_HSE06_eV": 0.91}, {"transition": "(-1/-2)", "above_valence_band_eV": {"HSE06": 0.71, "r2SCAN": 0.53, "r2SCAN_in_the_large_cell": 0.54}, "below_conduction_band_in_HSE06_eV": 0.63}]}, "Sn_Ga": {"stable_charges_in_HSE06": [1], "charge_transition_levels": []}}, "states": [{"method": "HSE06, with r²SCAN's change to the finer mesh in its energy", "charge": 3, "stable_for_fermi_levels_eV": null, "net_spin_μB": 0, "structure": "One Ga lies on a 4-fold site of As, with 1 Sn at 2.59 Å and 3 Ga at 2.62 to 2.63 Å. One Sn lies on a 4-fold site of Ga, with 1 Ga at 2.59 Å and 3 As at 2.60 Å. Those two atoms are 2.59 Å apart.", "energy_eV": {"HSE06": -1167.934}, "of_which_Kumagai_Oba_correction_eV": 0.674}, {"method": "HSE06, with r²SCAN's change to the finer mesh in its energy", "charge": 2, "stable_for_fermi_levels_eV": null, "net_spin_μB": 1, "structure": "One Ga lies on a 4-fold site of As, with 3 Ga at 2.50 to 2.78 Å and 1 Sn at 2.59 Å. One Sn lies on a 4-fold site of Ga, with 1 Ga at 2.59 Å and 3 As at 2.60 to 2.61 Å. Those two atoms are 2.59 Å apart. Its largest moments, in μB, are 0.23 on Ga, 0.11 on Ga and 0.11 on Ga.", "energy_eV": {"HSE06": -1168.285}, "of_which_Kumagai_Oba_correction_eV": 0.323}, {"method": "HSE06, with r²SCAN's change to the finer mesh in its energy", "charge": 1, "stable_for_fermi_levels_eV": [0.0, 0.13], "net_spin_μB": 2, "structure": "One Sn lies on a 4-fold site of Ga, with 1 Ga at 2.58 Å and 3 As at 2.61 Å. One Ga lies on a 4-fold site of As, with 3 Ga at 2.51 Å and 1 Sn at 2.58 Å. Those two atoms are 2.58 Å apart. Its largest moments, in μB, are 0.47 on Ga, 0.17 on Ga, 0.17 on Ga and 0.16 on Ga.", "energy_eV": {"HSE06": -1168.472}, "of_which_Kumagai_Oba_correction_eV": 0.089, "nearest_atoms": ["Sn 0.75 -0.75 0.75", "Ga -0.75 0.75 -0.75", "Ga -2.14 -0.80 -2.14", "Ga 0.81 2.14 -2.14", "Ga -2.14 2.14 0.80", "As -0.67 -2.29 2.29", "As 2.29 -2.29 -0.67", "As 2.29 0.67 2.29"], "next_state_found": {"method": "HSE06, with r²SCAN's change to the finer mesh in its energy", "higher_by_eV": {"HSE06": 0.02}, "net_spin_μB": 0, "structure": "One Sn lies on a 4-fold site of Ga, with 1 Ga at 2.59 Å and 3 As at 2.60 to 2.62 Å. One Ga lies on a 4-fold site of As, with 3 Ga at 2.40 to 2.90 Å and 1 Sn at 2.59 Å. Those two atoms are 2.59 Å apart."}}, {"method": "HSE06, with r²SCAN's change to the finer mesh in its energy", "charge": 0, "stable_for_fermi_levels_eV": [0.13, 0.39], "net_spin_μB": 1, "structure": "One Sn lies on a 4-fold site of Ga, with 1 Ga at 2.57 Å and 3 As at 2.61 Å. One Ga lies on a 4-fold site of As, with 3 Ga at 2.39 to 2.52 Å and 1 Sn at 2.57 Å. Those two atoms are 2.57 Å apart. Its largest moments, in μB, are 0.23 on Ga and 0.20 on Ga.", "energy_eV": {"HSE06": -1168.338}, "of_which_Kumagai_Oba_correction_eV": 0, "nearest_atoms": ["Sn 0.73 -0.77 0.73", "Ga -0.73 0.77 -0.73", "Ga 0.79 1.98 -2.12", "Ga -2.13 1.98 0.79", "Ga -2.10 -0.84 -2.10", "As 2.30 -2.32 -0.66", "As -0.66 -2.32 2.30", "As 2.29 0.63 2.29"]}, {"method": "HSE06, with r²SCAN's change to the finer mesh in its energy", "charge": -1, "stable_for_fermi_levels_eV": [0.39, 1.35], "net_spin_μB": 0, "structure": "One Sn lies on a 4-fold site of Ga, with 1 Ga at 2.55 Å and 3 As at 2.62 Å. One Ga lies on a 4-fold site of As, with 3 Ga at 2.37 Å and 1 Sn at 2.55 Å. Those two atoms are 2.55 Å apart.", "energy_eV": {"HSE06": -1167.944}, "of_which_Kumagai_Oba_correction_eV": 0.071, "nearest_atoms": ["Sn 0.74 -0.74 0.74", "Ga -0.74 0.74 -0.74", "Ga 0.82 2.00 -2.00", "Ga -2.00 2.00 0.82", "Ga -2.00 -0.82 -2.00", "As 2.32 -2.32 -0.63", "As 2.32 0.63 2.32", "As -0.63 -2.32 2.32"]}], "search": {"charges_tried": [-3, -2, -1, 0, 1, 2, 3, 4, 5], "r2SCAN_relaxations_in_the_small_cell": 420, "r2SCAN_relaxations_in_the_main_cell": 37, "HSE06_relaxations": 9}, "host_crystal": {"lattice": "relaxed in r²SCAN", "primitive_cell_Å": ["2.8335 -2.8335 0.0000", "-2.8335 0.0000 -2.8333", "2.8335 2.8335 0.0000"], "atoms_Å": ["Ga 0.0000 0.0000 0.0000", "As 1.4167 -1.4167 -1.4167"], "static_permittivity_in_r2SCAN_xx_yy_zz": [13.6, 13.6, 13.6], "supercells": {"small": {"atoms": 64, "nearest_image_Å": 11.3}, "main": {"atoms": 216, "nearest_image_Å": 17.0, "matrix": [[3, 6, 3], [3, 0, 3], [3, 0, -3]], "k_point": [0.23, -0.23, -0.25]}, "large": {"atoms": 440, "nearest_image_Å": 23.7}}}, "notes_on_the_results": {"notes_with_values_in_HSE06_unless_they_name_another_method": ["Ga_As–Sn_Ga(+1) is metastable: in r²SCAN the same atoms are 0.36 eV lower as another defect, which isn't counted and wasn't itself searched. There: One Sn lies on a 4-fold site of As, with 4 Ga at 2.54 to 2.60 Å. Its largest moments, in μB, are 0.24 on Sn.", "Ga_As–Sn_Ga(+1) has another spin within 0.1 eV, so its spin is undecided.", "Ga_As–Sn_Ga(0) is metastable: in r²SCAN the same atoms are 0.46 eV lower as another defect, which isn't counted and wasn't itself searched. There: One Sn lies on a 4-fold site of As, with 4 Ga at 2.54 to 2.61 Å. Its largest moments, in μB, are 0.14 on Sn.", "Ga_As–Sn_Ga(-1) is metastable: in r²SCAN the same atoms are 0.61 eV lower as another defect, which isn't counted and wasn't itself searched. There: One Sn lies on a 4-fold site of As, with 4 Ga at 2.54 Å.", "Ga_As(+1) has another spin within 0.1 eV, so its spin is undecided.", "Ga_As(0) has another spin within 0.1 eV, so its spin is undecided."]}, "run_times": ["search of many r²SCAN relaxations, four at a time, in the small cell, 13 runs (64 atoms): 1,040 to 2,534 s each on 16 vCPUs (AMD EPYC).", "r²SCAN relaxation, in the main cell: 72 s on 32 vCPUs (AMD EPYC).", "r²SCAN relaxation, in the main cell, 38 runs: 6 to 20 s each on one H100.", "HSE06 band edges, in the primitive cell (2 atoms): 15 s on 32 vCPUs (AMD EPYC).", "r²SCAN band edges, in the primitive cell, 2 runs (2 atoms): 6 to 25 s each on 32 vCPUs (AMD EPYC).", "HSE06 relaxation, in the main cell, 10 runs: 16 to 99 s each on one H100.", "r²SCAN single point, in the main cell on 2×2×2 k-points: 273 s on 32 vCPUs (AMD EPYC).", "r²SCAN single point, in the main cell on 2×2×2 k-points, 14 runs: 10 to 22 s each on one H100.", "r²SCAN single point, in the main cell, 6 runs: 5 to 8 s each on one H100.", "r²SCAN relaxation, in the large cell, 5 runs: 14 to 40 s each on one H100."]}